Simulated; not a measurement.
{"formula": "HgP2", "space_group": "R3m", "property": "large polarons", "method": {"name": "r²SCAN+rVV10, by Fröhlich's model and Feynman's solution of it, from the band masses, the Born charges and the vibrations at Γ, with the response to a field in r²SCAN", "program": "dft", "known_error": "In our tests on six simple semiconductors and halides, the electrons' coupling lay within 20% of the value that follows from measurements in five (listed by Devreese, arXiv:cond-mat/0004497) and was half of it in CuCl (whose measured phonon we took from memory), and holes, edges of d or f bands and compounds of Pb, Bi or Po weren't tested."}, "notes": ["Spin–orbit coupling is left out. Where an edge is made of the levels of Hg, other than s levels, it can change that carrier's mass severalfold, and the other values change with the mass.", "Masses are in electron masses, at the polar phonons' energy from each band edge, and α is the Fröhlich coupling. The model leaves out short-range forces, which can trap a carrier whatever its α.", "Here k is in the reciprocal vectors of the cell that is given.", "The remaining notes are on the crystal's structure and ground state.", "Without spin–orbit coupling, a narrow gap in r²SCAN+rVV10 of a compound of Sb, Te, Hg or Tl can be too wide as well as too narrow."], "caution": "Some of these results are doubtful; see the notes after them.", "structure": {"cell": {"a": 3.263, "c": 22.164}, "sites": [["Hg", "3a", 0, 0, 0], ["P", "3a", 0, 0, 0.1975], ["P", "3a", 0, 0, 0.4753]], "relaxed_in": "r²SCAN+rVV10", "starting_structure": "a calculated one from the Alexandria database"}, "values": {"electron_frohlich_coupling": null, "electron_polaron_binding_meV": null, "electron_polaron_mass_m_e": null, "hole_frohlich_coupling": null, "hole_polaron_binding_meV": null, "hole_polaron_mass_m_e": null, "mean_longitudinal_polar_phonon_meV": null}, "ground_state": {"method": "r²SCAN+rVV10", "program": "dft", "energy_above_hull_meV_per_atom": 41, "magnetic_order": "none"}, "notes_on_the_results": {"notes": ["A polar vibration is so soft that the coupling depends on small errors in the forces. The lowest polar one lies at 25 cm⁻¹, and its kinetic energy is 76% P and 24% Hg. Adding (2.5 meV)² to the square of each vibration's energy changes the coupling by more than our limit of 8%.", "ε∞ is 16.78 and ε₀ is 17.7, and 1/ε∞ − 1/ε₀, as a mean over directions, is 0.00288. The longitudinal polar modes that screen most lie at about 3 meV. Of all this, only ε∞ counts as a value.", "Electrons, at a point near k = (0.35, 0, 1.24): the conductivity mass is 0.25, and α uses ⟨√m⟩² = 0.26. Summed over the polar modes, α is 0.09, and with a mean phonon of 3 meV the length √(ħ/2mω) is 66.3 Å. The polaron is bound by 0.31 meV, and its mass is 0.25. With the band's anisotropy, the coupling is taken to add to the polaron's mass as α = 0.10 would in a round band. None of these numbers for the electrons counts as a value, since they rest on that soft vibration, and since in r²SCAN+rVV10 another valley at the zone-boundary point k = (0, 0.5, 1), or a flat stretch of the band, lies within 0.05 eV of their edge, and the model leaves that out.", "Holes, at a point near k = (0.37, 0.23, 1.13): the conductivity mass is 0.44, and α uses ⟨√m⟩² = 0.76. Summed over the polar modes, α is 0.15, and with a mean phonon of 3 meV the length √(ħ/2mω) is 38.6 Å. The polaron is bound by 0.52 meV, and its mass is 0.46. With the band's anisotropy, the coupling is taken to add to the polaron's mass as α = 0.25 would in a round band. By direction and band, the masses run from about 0.17 to 3.6 or more, so one mass stands for them only roughly. Another valley at a point near k = (0.08, 0.08, 0), 0.09 eV further from the gap, is left out. None of these numbers for the holes counts as a value, since they rest on that soft vibration.", "With so narrow a calculated gap, ε∞ and a light band's mass can be far off, and the polarons' values with them.", "The remaining notes are on the crystal's structure and ground state.", "Another structure of this formula, one built by analogy with a form of CdP₂, in space group Pna2_1, lies 37 meV per atom below the crystal."]}, "run_times": {"this_property": ["r²SCAN+rVV10 finite-difference Γ-point phonons with their ground state (3 atoms, 432 k-points): 14 s on 16 vCPUs (AMD EPYC).", "r²SCAN DFPT permittivity and Born charges with their ground state (3 atoms, 432 k-points, 4,000-point k-mesh for the density and further k-points of its own for the field's response): 1.9 min on 4 vCPUs (AMD EPYC).", "r²SCAN+rVV10 single point with band energies, 8 runs (3 atoms, 432 k-points): from 5 s (bands at 5 k-points) to 12 s (bands at 393 k-points) on 4 vCPUs (AMD EPYC), summing to 56 s.", "Together these used 15 vCPU-minutes."]}}